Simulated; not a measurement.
{"fragment": "Mo((CH3)3CN)2(HN(CH3)2)(N(CH3)2)(NH)", "formula": "MoC12H32N5", "face": "β-Mo₂N(001)", "about": "Part of a network of reactions for the thermal atomic layer deposition of Mo2N on itself. The slab was cut from the crystal at rev-vdW-DF2's lattice (a = 4.244, c = 7.987 Å), and is 10.3 Å thick, with its lowest 67% of atoms held and Mo and N outermost. In rev-vdW-DF2 it had the lowest surface energy of 12 endings with the film's own formula, of 8 low-index faces that aren't polar, each in its smallest cell. In rev-vdW-DF2's tests of this slab with Cl, CO and an adatom, a finer k-mesh than the energies' moved an energy of adsorption by up to 0.03 eV (1.3%), a wider cell (where the site was the same) by 0.01 eV (0.4%), and more held layers by 0.01 eV (0.6%), where the percentages are of those energies' mean size. In rev-vdW-DF2 3.5% of the bulk crystal's phonon modes are imaginary, down to 125i cm⁻¹, so it may distort, though this slab didn't. By that functional's static energies this ending would take up more N wherever the film is stable, so a lone fragment here binds to a face that would probably be partly covered. Vibrations are taken on a rigid slab, so by the reduced mass the stretch of a bond to one of its N, other than H's, can be a quarter or more too low. The film is taken to be this form of the crystal, though it may grow in another, or be amorphous.", "method": "Plane-wave PAW DFT. rev-vdW-DF2 made the structures and vibrations, from starts that learned potentials proposed, and r²SCAN+rVV10, optB88-vdW and RPBE are single points on those structures. optB88-vdW is close kin to rev-vdW-DF2, so their agreement shows little, and RPBE has no dispersion, so it binds large fragments too weakly. A star marks what is adsorbed. Each fragment is alone in its cell on a clean face, where a film that grows is crowded and rough. Energies are electronic, with no zero-point energy unless they say so. The slab is Mo108N54, with its lowest 108 atoms held, in a cell of 1.62 nm² by 30 Å, with a dipole correction. Its k-mesh is 2×2 shifted for structures and 2×2 shifted for energies, which are extrapolated from a Gaussian smearing of 0.2 eV. Each energy had a search for lower electronic states. rev-vdW-DF2's also tested for a magnet, and the other methods have spin only where it found one. Free molecules and solids were relaxed in rev-vdW-DF2 too, in cells and meshes of their own, and each method has one cutoff for them and the slab. Atoms count as bonded within 1.22 times the sum of their covalent radii plus 0.1 Å, and hollows of different stacking aren't told apart. Wavenumbers are with the slab held still, so by the reduced mass the stretch of a bond to one of its atoms is too low, by up to about half where that atom is much the lighter.", "search": "The learned potential PET-MAD relaxed 112 starts, which were made by docking it at random sites. It then tried 96 changes to the lowest. Another learned potential relaxed 144 more starts. DFT relaxed 2 of the proposed structures.", "known_errors": ["Against 9 binding energies of H, O and small molecules on Ru, Rh and Ir, derived from measurements, the mean absolute error was 0.33 eV (29% of the mean size) in rev-vdW-DF2, 0.49 (43%) in r²SCAN+rVV10, 0.33 (29%) in optB88-vdW and 0.29 (25%) in RPBE. In rev-vdW-DF2, all of them were too strong. RPBE's error is mostly that of NH₃ and two alkanes, which it binds too weakly or not at all. In rev-vdW-DF2, 7 differences between them of over 0.2 eV (0.61 on average) were 25% off, and 100% had the right sign. So rev-vdW-DF2 missed our pass mark (0.2 eV and 25%, with differences under 50% off and 85% right in sign). Trends between faces are barely tested. No measured case had a halogen, a precursor or a large ligand, or was on Mo or a compound.", "In all 26 whole reactions that were checked against tabulated enthalpies (of metal halides, carbonyls and RuO₄), all four methods put the way from the gaseous precursor to the film too far uphill, by a mean 1.6 to 1.9 eV a molecule (47% to 57% of the mean size). Their spread doesn't show this error, and how it's shared among the steps is unknown.", "A random 75 early fragments were searched again, about three times as hard and from another seed. In rev-vdW-DF2 that found a state over 0.1 eV lower (3% of a mean formation energy) in 6 of them, by at most 0.8 eV. The larger ones among them had had about 50 to 65 starts on PET-MAD, where later ones have 112."], "first_starts_that_became_something_else_on_PET-MAD": {"Mo((CH3)3CN)2(N(CH3)2)(NH)* + HN(CH3)2*": 65, "Mo((CH3)3CN)2(NH)* + HN(CH3)2* + N(CH3)2*": 5, "Mo((CH3)3CN)2(HN(CH3)2)(NH)* + N(CH3)2*": 3, "Mo((CH3)3CN)(HN(CH3)2)(N(CH3)2)(NH)* + (CH3)3CN*": 2, "others": 4}, "formation_energy_eV": {"reaction": "Mo(solid) + 12 CH4(g) + 5 NH3(g) → Mo((CH3)3CN)2(HN(CH3)2)(N(CH3)2)(NH)* + 15.5 H2(g)", "rev-vdW-DF2": 5.36, "r²SCAN+rVV10": 6.0, "optB88-vdW": 4.82, "RPBE": 12.74, "range": "7.92 eV, 110% of their mean size (1.18 eV without RPBE)", "signs": "agree"}, "in_rev-vdW-DF2": {"bonded": "Mo to 4 Mo; H to 1 Mo (×2); N to 1 Mo (×4)", "bonds_to_the_slab_Å": {"Mo1–Mo(s)": [2.77, 2.78, 2.82, 2.98], "H3–Mo(s)": [2.16], "N15–Mo(s)": [1.97], "H19–Mo(s)": [2.15], "N29–Mo(s)": [2.0], "N44–Mo(s)": [2.21], "N49–Mo(s)": [1.97]}, "own_bonds_Å": {"C2–C6": 1.54, "C6–C7": 1.54, "C6–C11": 1.53, "Mo1–N15": 2.05, "C6–N15": 1.47, "C16–C20": 1.54, "C20–C21": 1.54, "C20–C25": 1.56, "Mo1–N29": 2.09, "C20–N29": 1.49, "Mo1–N34": 2.49, "C30–N34": 1.47, "N34–C36": 1.47, "Mo1–N44": 2.31, "C40–N44": 1.46, "N44–C45": 1.46, "Mo1–N49": 1.96}, "bader_charge_e": -1.55, "bader_charges_e": {"Mo1": 1.49, "C2": 0.01, "C6": 0.38, "C7": -0.01, "C11": 0.03, "N15": -1.12, "C16": -0.05, "C20": 0.36, "C21": 0.02, "C25": -0.01, "N29": -1.13, "C30": 0.32, "N34": -0.99, "C36": 0.31, "C40": 0.31, "N44": -1.07, "C45": 0.31, "N49": -1.14}, "work_function_eV": {"clean": 4.16, "with_it": 2.86}, "d_band_centre_of_the_bonded_atoms_when_clean_eV": -0.29, "largest_move_of_a_slab_atom_Å": 0.23, "wavenumbers_cm-1": "61 65 67 77 84 86 116 128 135 142 162 163 168 184 194 202 215 217 223 237 243 249 260 270 276 284 292 296 301 306 311 324 327 333 347 364 372 388 388 404 409 421 431 445 479 503 505 514 528 539 586 606 643 760 779 782 850 861 863 880 894 896 909 917 925 945 964 975 987 996 1002 1006 1009 1045 1047 1095 1113 1116 1117 1142 1167 1169 1171 1180 1183 1187 1227 1271 1275 1293 1298 1339 1348 1349 1362 1383 1384 1395 1398 1399 1405 1410 1412 1418 1420 1421 1425 1431 1434 1439 1441 1443 1454 1455 1458 1467 1472 1484 2619 2706 2731 2749 2769 2814 2865 2870 2892 2902 2936 2944 2948 2948 2949 2956 2979 2984 2999 3008 3010 3017 3021 3030 3034 3041 3057 3081 3097 3104 3391 3401", "poses_and_their_eV_above_it_on_the_structures_mesh": [["Mo to 4 Mo; H to 1 Mo (×2); N to 1 Mo (×4)", 0.0], ["Mo to 4 Mo; N to 1 Mo (×4); H to 1 Mo", 0.12]], "structure_Å": "Mo1 0.00 0.00 1.85; C2 1.52 3.77 2.60; H3 1.51 4.46 1.72; H4 1.82 4.41 3.45; H5 2.27 2.98 2.47; C6 0.11 3.18 2.81; C7 -0.94 4.29 2.59; H8 -0.71 5.17 3.22; H9 -0.89 4.63 1.53; H10 -1.96 3.96 2.83; C11 -0.01 2.77 4.28; H12 -0.99 2.31 4.46; H13 0.79 2.07 4.55; H14 0.08 3.66 4.92; N15 -0.10 2.04 1.89; C16 -1.15 -4.34 2.25; H17 -2.19 -3.96 2.25; H18 -1.15 -5.27 2.84; H19 -0.79 -4.60 1.23; C20 -0.16 -3.30 2.79; C21 1.26 -3.91 2.79; H22 1.37 -4.71 3.54; H23 1.47 -4.39 1.81; H24 2.02 -3.14 2.96; C25 -0.56 -3.14 4.29; H26 -1.47 -2.52 4.41; H27 0.25 -2.74 4.92; H28 -0.79 -4.13 4.69; N29 -0.17 -2.08 1.94; C30 -0.66 -0.07 5.37; H31 -0.68 -0.92 6.08; H32 -0.40 0.83 5.93; H33 -1.67 0.05 4.94; N34 0.32 -0.31 4.29; H35 0.12 -1.24 3.92; C36 1.67 -0.39 4.85; H37 2.34 -0.87 4.13; H38 2.06 0.62 5.08; H39 1.69 -0.98 5.79; C40 -2.98 1.22 2.50; H41 -2.45 2.12 2.20; H42 -4.04 1.26 2.14; H43 -3.05 1.19 3.61; N44 -2.30 0.03 1.98; C45 -3.03 -1.12 2.53; H46 -4.08 -1.13 2.15; H47 -2.53 -2.05 2.24; H48 -3.10 -1.07 3.63; N49 1.95 0.02 1.82; H50 2.73 0.25 2.44; Mo(s) 1.99 -0.01 -0.15; Mo(s) -2.15 -0.01 -0.22; Mo(s) -0.07 2.00 -0.08; Mo(s) -0.07 -2.02 -0.06; Mo(s) 2.05 4.22 -0.36; Mo(s) -2.18 -4.25 -0.37"}, "run_times": ["a search for a fragment's poses with the learned potential PET-MAD (212 atoms): 5,357 s on 16 vCPUs (Intel Xeon).", "relaxations with a learned potential, and not DFT (212 atoms): 54 s on one shared H100.", "rev-vdW-DF2 relaxation of a slab, 3 runs (162 to 212 atoms): 446 to 3,922 s each on 16 vCPUs (AMD EPYC, Intel Xeon).", "rev-vdW-DF2 single point on a slab, with a search for lower electronic states, 3 runs (162 to 212 atoms): 199 to 1,380 s each on 16 vCPUs (AMD EPYC, Intel Xeon).", "r²SCAN+rVV10 single point on a slab, with a search for lower electronic states, 2 runs (162 to 212 atoms): 519 to 581 s each on 16 vCPUs (Intel Xeon).", "optB88-vdW single point on a slab, with a search for lower electronic states, 2 runs (162 to 212 atoms): 121 to 150 s each on 16 vCPUs (AMD EPYC).", "RPBE single point on a slab, with a search for lower electronic states, 2 runs (162 to 212 atoms): 93 to 101 s each on 16 vCPUs (AMD EPYC, Intel Xeon).", "rev-vdW-DF2 force constants of an adsorbate by finite differences in the DFT code, 9 runs (212 atoms): 1,665 to 3,681 s each on 16 vCPUs (AMD EPYC, Intel Xeon)."]}